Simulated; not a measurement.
{"material": "amorphous In₅₃Ge₂₈Ga₁₉ oxide", "nominal_atomic_percent": {"Ga": 7.2, "Ge": 10.61, "In": 20.08, "O": 62.12}, "how_its_cells_were_made": "The learned potential PET-MAD-S 1.6 cooled 6 melts of about 102 atoms (starting temperature 3200 to 3900 K) at 70 to 85 K/ps, with its pressure corrected to DFT's, to 45% of their starting temperature, and then to 300 K in a few ps. VASP, in r²SCAN+rVV10 without spin, then relaxed each glass's atoms and volume at 0 K. Springs kept the hot anions from pairing. So fast a quench leaves more disorder than a real glass has, and the composition may really crystallise or unmix.", "cell": "Number 5 of 6. One cell's values scatter about the glass's.", "atoms_in_the_cell": {"Ga": 7, "Ge": 11, "In": 21, "O": 64}, "structure": {"method": "A learned potential's quench, last relaxed in r²SCAN+rVV10 by our DFT code.", "cubic_cell_side_angstrom": 10.989, "positions_angstrom": {"Ga": [[7.97, 3.61, 3.71], [1.98, 9.88, 0.28], [2.44, 1.81, 3.65], [3.63, 1.84, 6.43], [5.89, 7.4, 0.88], [0.72, 0.26, 5.95], [0.48, 0.58, 8.87]], "Ge": [[6.22, 4.26, 0.96], [9.61, 10.67, 0.28], [4.08, 10.18, 2.66], [5.15, 7.26, 4.03], [4.8, 10.01, 7.48], [8.73, 7.56, 0.12], [10.06, 5.44, 5.29], [10.61, 2.07, 2.24], [3.36, 1.37, 9.67], [2.98, 6.21, 7.65], [9.29, 0.39, 4.18]], "In": [[9.26, 2.56, 7.06], [7.82, 8.03, 6.15], [9.5, 3.33, 10.7], [6.13, 4.7, 6.57], [1.51, 3.73, 8.61], [9.34, 5.61, 8.43], [5.52, 10.45, 10.82], [2.56, 7.26, 2.1], [6.65, 2.38, 9.29], [0.23, 9.36, 3.01], [6.52, 1.5, 5.54], [2.74, 8.67, 5.22], [10.68, 5.65, 2.42], [6.09, 6.39, 9.08], [2.35, 5.15, 4.98], [7.51, 9.41, 2.96], [8.07, 10.41, 8.46], [0.88, 6.57, 10.36], [2.63, 3.69, 1.15], [5.07, 3.78, 3.64], [0.04, 8.41, 7.05]], "O": [[0.19, 2.18, 8.01], [9.23, 2.18, 3.45], [9.99, 0.94, 5.76], [6.53, 2.39, 3.62], [5.71, 8.29, 10.31], [1.43, 2.24, 2.18], [8.61, 10.69, 1.71], [3.59, 10.56, 0.9], [10.24, 3.78, 1.64], [7.19, 0.39, 10.04], [2.47, 9.32, 2.82], [4.69, 6.47, 7.48], [2.46, 5.72, 9.24], [2.35, 2.81, 10.33], [10.71, 7.22, 8.71], [5.69, 5.7, 0.09], [9.83, 0.22, 9.54], [5.38, 5.6, 4.77], [7.63, 7.68, 1.51], [4.76, 7.08, 2.27], [0.47, 4.88, 4.35], [3.91, 0.76, 3.44], [5.71, 9.81, 1.94], [10.19, 4.52, 6.77], [6.91, 4.73, 2.5], [0.89, 9.56, 5.14], [2.19, 8.07, 0.14], [3.24, 6.85, 4.2], [0.2, 9.94, 0.9], [4.34, 10.72, 9.03], [10.96, 0.54, 3.3], [2.63, 4.56, 6.92], [4.88, 1.76, 10.44], [0.67, 7.36, 3.08], [6.41, 9.3, 7.48], [3.0, 3.63, 3.68], [6.86, 7.83, 4.31], [7.75, 3.47, 5.69], [8.61, 3.5, 8.84], [1.69, 5.51, 1.28], [9.11, 9.29, 7.11], [9.4, 9.53, 4.0], [7.56, 0.05, 4.5], [0.85, 10.37, 7.56], [2.95, 2.01, 8.07], [1.91, 0.28, 10.0], [7.48, 6.28, 7.32], [10.2, 6.84, 0.72], [9.83, 7.09, 5.78], [2.05, 1.48, 5.43], [4.6, 9.05, 4.22], [4.88, 3.02, 5.78], [5.87, 4.19, 8.55], [10.91, 4.65, 9.77], [9.01, 5.2, 3.9], [1.83, 7.05, 6.56], [4.83, 0.42, 6.36], [8.89, 9.14, 10.42], [7.51, 1.32, 7.46], [10.15, 1.5, 0.62], [4.65, 3.66, 1.54], [8.09, 6.38, 9.98], [7.35, 3.22, 0.17], [3.5, 8.99, 7.07]]}}, "density": {"method": "The volume that VASP's r²SCAN+rVV10 gave after the learned potential's quench.", "known_error": "It was 4% from the measured density (root mean square) in 45 oxide glasses and dense films.", "g_per_cm3": 5.91}, "thermal_conductivity": {"method": "Calculated by the harmonic theory of Allen and Feldman, in r²SCAN+rVV10 without spin, by our plane-wave PAW DFT code. That relaxed the cell's atoms again at its volume, to 0.003 eV/Å, and found its force constants by perturbation theory, at 500 eV and Γ. They were interpolated to 4×4×4 wavevectors, with the long-ranged forces of the Born charges. A mode's diffusivity sums its couplings to the others by the heat flux, and we gave that sum's delta function a Gaussian's standard deviation of 1 meV, which is four spacings of the lower half of the modes. The modes have Bose–Einstein statistics, and the structure is frozen at every temperature. Anharmonicity, the long free paths of sound waves, any electrons' heat and a film's interfaces are left out.", "known_error": "It usually reads low, and it failed its check on films. For about 55 bulk oxide glasses at room temperature, it gave a median 0.8 of the measured value, and 0.65 to 1.1 for eight in ten. About a quarter of those were measured as diffusivities, which we multiplied by our own heat capacities. For 19 oxide and nitride films the median was 0.8 too, but that range was 0.5 to 1.6, and it predicted the changes between one laboratory's films no better than assuming none. In–Zn and In–Ga–Zn oxides read 0.45 to 0.75, and no oxide of Hf or Zr could be checked. Other temperatures are nearly unchecked, and the cold values can be much lower still, as Si₃N₄'s was at 100 K.", "at_300_k_w_per_m_k": 0.717, "along_x_y_and_z_at_300_k_w_per_m_k": [0.723, 0.671, 0.758], "by_temperature_w_per_m_k": {"100 K": 0.415, "150 K": 0.539, "200 K": 0.622, "250 K": 0.678, "300 K": 0.717, "400 K": 0.765, "500 K": 0.792, "600 K": 0.808}}, "dielectric_response": {"method": "Perturbation theory in r²SCAN+rVV10 by our DFT code, on a shifted 2×2×2 mesh, with the ions' part from the harmonic modes at Γ. One soft mode can dominate that part in a cell.", "known_error": "These weren't themselves checked against measurements. In 356 oxide cells both constants were a median 2% above those of a method in VASP, whose static constant erred by about 25% against measured oxides. That one was 1.6 to 1.8 times too high for five of nine films with much La or Zr, and only 0.4 to 0.6 of the four highest measured constants, those of Nb₂O₅, SrTa₂O₆, LaLuO₃ and a bismuth borate.", "electronic_dielectric_constant": 3.87, "static_dielectric_constant": 11.6, "mean_born_charges_e": {"Ga": 2.94, "Ge": 3.54, "In": 3.27, "O": -2.01}}, "run_times": ["r²SCAN+rVV10 relaxation, perturbation theory with a field and Allen–Feldman sums in our DFT code (103 atoms): 730 s on 16 vCPUs (AMD EPYC)."]}